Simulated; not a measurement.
{"formula": "Fr3YbF6", "space_group": "R-3m", "property": "Bader charges", "method": {"name": "r²SCAN, with Bader's analysis of the density", "program": "our DFT code", "known_error": "In our tests on over 100 crystals, our DFT code's and VASP's mean charges of an element differed by 0.01 e in the median, and by about 0.3 e at most, in perchlorates, where our DFT code's match a calculation with all the electrons."}, "notes": ["A Bader charge is not an oxidation state: in a salt it's usually smaller, and in an alloy it also counts how the atoms share the space.", "Our own script averages the atoms' charges, and gives any maximum of the density on a bond between two like atoms of a non-metal or metalloid to those atoms.", "The values leave out spin–orbit coupling.", "The remaining notes are on the crystal's structure and ground state.", "Nearly all the compounds of Fr from which the hull is built are copies of like elements' compounds, so a missing competing phase is likelier than usual.", "r²SCAN binds trivalent Yb too weakly, by about 0.6 eV for each Yb atom beyond its usual error, and divalent YbCl₂ by 0.4, in our tests against measurement. It also puts Yb's filled 4f levels too high, which narrows the gap of a compound of divalent Yb or closes it.", "Beside the open 4f shell of trivalent Ce, Eu or Yb, the gap in r²SCAN usually opens at the 4f levels, and was 4 to 8 times too narrow in our tests on five oxides.", "With spin–orbit coupling a gap in r²SCAN is usually too narrow, so it needn't be nearer the real one than the gap without.", "r²SCAN can choose the wrong magnetic order, or give one to a crystal that really has none."], "caution": "The crystal's structure or ground state is in some doubt; see the notes after the results.", "structure": {"cell": {"a": 6.72, "c": 19.886}, "sites": [["Fr", "3a", 0, 0, 0], ["Fr", "6c", 0, 0, 0.2233], ["Yb", "3b", 0, 0, 0.5], ["F", "18h", 0.1539, 0.8461, 0.5593]], "relaxed_in": "r²SCAN", "starting_structure": "a guess, made by putting other elements into another crystal's structure, with its cell estimated from like compounds, by learned potentials and a fit to DFT's volumes"}, "values": {"mean_charges_e": {"Fr": 0.93, "Yb": 2.29, "F": -0.85}, "mean_basin_volumes_Å3": {"Fr": 40.9, "Yb": 12.1, "F": 17.7}}, "ground_state": {"method": "r²SCAN", "program": "our DFT code", "energy_above_hull_meV_per_atom": 0, "magnetic_order": "ferromagnetic", "kind_of_order_is_decided_in_this_method": false}, "notes_on_the_results": {"notes": ["The basins leave out 7% of the cell, where the density is under 0.001 electrons per bohr³.", "The remaining notes are on the crystal's structure and ground state.", "The crystal's relaxation moved far from the starting structure.", "The crystal's relaxation began in space group Fm-3m with 10 atoms in the primitive cell, and didn't keep that symmetry.", "The magnetic order is undecided, since the lowest states are too close to rank with confidence."]}, "run_times": {"this_property": ["Our DFT code, r²SCAN single point with Bader charges (10 atoms, 200 k-points, spin-polarised): 2.2 min on 4 vCPUs (Intel Xeon)."]}}